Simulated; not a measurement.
{"property": "migration barrier of a dopant or an impurity", "host": "Y2O3", "host_structure": "bixbyite", "guest": "Ga", "defect": "interstitial Ga", "charge": 1, "unpaired_electrons": 0, "choice_of_charge": "A rough first look in r²SCAN tried the charges +3 and +1. This one was taken as the lowest of those over part of the gap. It needn't be the stable one at a given Fermi level.", "definition": "The highest point of the lowest path that was found on which the guest can travel without end in at least one direction, counted from the defect's lowest form (a form is a relaxed local minimum), at a fixed charge and spin. As for diffusion in equilibrium, the path needn't pass through that form, though a guest that starts there has to get out of it first. The guest may take a host atom's site while that atom stays beside it (within 3.3 Å for the lowest form, unless the path has a lower one, and about 4.7 Å on the way, or 0.3 Å more in the larger cell). It leaves out the energy to form the defect, and any trapping at others.", "method": "Plane-wave PAW DFT in our DFT code, on the host's r²SCAN lattice, with the supercell fixed and all atoms free. Forms were relaxed from many starts and joined by climbing-image elastic bands, in r²SCAN at 420 eV, in 80 sites with one mean-value k-point. The search then went on from its low forms and hops in 320 sites with the Γ point. In all it took 117 relaxations and 49 bands in r²SCAN. r²SCAN's barrier is from single points on the deciding structures, at 520 eV with one mean-value k-point. HSE06's adds to each of those the change from r²SCAN to HSE06 in the 80-site cell, where both relaxed the forms and the bands. HSE06 had no search of its own. The barrier has no spin polarisation. Single points at 420 eV, with the searches' k-points, then tested the lowest form and the highest saddle against r²SCAN's triplet and, if that lay under 2.5 eV above, against a start with opposite spins. Warnings about magnetism can come from those. A charged cell has a uniform background, and no correction, which would nearly cancel in a barrier. There is no zero-point, thermal, spin–orbit or added dispersion term.", "known_errors": "Against measured barriers of interstitials, r²SCAN missed 13 in covalent semiconductors, mostly silicon, by 0.11 eV on average (at worst 0.75 too low); 5 of H, Li and He in TiO₂, SnO₂ and In₂O₃ by 0.42 eV on average (at worst 1.15 too low); and 10 loosely measured ones, most in nitrides, by 0.43 eV on average (at worst 1.15 too low). HSE06 did about as well. None was of a halogen or in HfO₂, ZrO₂ or Al₂O₃, and a measured barrier can include trapping or be along a harder direction. The search can miss a lower form or path. A second one, with other random starts and twice the effort, moved 3 of 97 barriers by over 0.1 eV. VASP, on the same structures, came within 0.02 eV of 18 r²SCAN barriers of closed-shell defects in hosts with a gap, on average, and 0.11 at worst.", "migration_barrier_eV": {"r2SCAN": 0.53, "HSE06": 0.5}, "r2SCAN_barrier_is_for_travel": "in all three dimensions", "directions": {"about": "These are r²SCAN's as relaxed, and those by extent count from form A. Directions and planes are in the conventional cell, and stand for their equivalents, which together may span more dimensions than one path does. All but the lowest had a lighter search, and so are upper bounds.", "r2SCAN_barriers_by_extent_of_travel_eV": {"in all three dimensions": 0.53}}, "path": {"about": "Structures and energies here are r²SCAN's as relaxed, before the final single points, and energies count from form A. A letter stands for all of a form's copies by symmetry, and a hop may be taken either way. Up to five of the lowest forms are listed, with those on the path. Other atoms than those named may lie well off their sites.", "forms": {"A": {"r2SCAN_energy_eV": 0.0, "is": "Ga between the sites. Nearest to the guest are 3 O at 2.00 Å."}, "B": {"r2SCAN_energy_eV": 0.26, "is": "Ga between the sites. Nearest to the guest are 2 O at 1.89 Å and 1 O at 2.26 Å."}, "C": {"r2SCAN_energy_eV": 0.6, "is": "Ga between the sites. Nearest to the guest are 3 O at 2.05 to 2.06 Å."}}, "hops": [{"hop": 1, "between": ["B", "A"], "largest_moves": "Ga by 2.0 Å", "r2SCAN_energies_along_it_eV": [0.26, 0.36, 0.44, 0.41, 0.34, 0.21, 0.0]}, {"hop": 2, "between": ["B", "B"], "largest_moves": "O by 0.8 Å, O by 0.8 Å, O by 0.7 Å and O by 0.7 Å", "r2SCAN_energies_along_it_eV": [0.26, 0.33, 0.53, 0.39, 0.26], "is_the_highest": true}], "a_sequence_of_hops_that_repeats": [1, 2, 1], "at_the_highest_saddle": "Nearest to the guest are 2 O at 1.87 Å."}, "r2SCAN_as_relaxed_by_sites_in_the_supercell_eV": {"80": 0.58, "320": 0.53, "80, for the larger cell's form and saddle": 0.58}, "structures": {"about": "The cells are the host's r²SCAN ones. The atoms are those within 4.5 Å of the guest, in Å from it, as r²SCAN relaxed them. The saddle needn't lie beside the lowest form.", "space_group": "Ia-3 (206)", "conventional_cell_ang": [[10.609, 0.0, 0.0], [0.0, 10.609, 0.0], [0.0, 0.0, 10.609]], "supercell_ang": [[-10.609, 10.609, 10.609], [10.609, -10.609, 10.609], [10.609, 10.609, -10.609]], "lowest_form": ["Ga 0.00 0.00 0.00", "O 0.11 0.20 1.98", "O -1.99 0.11 -0.20", "O 0.20 -1.99 -0.11", "Y -1.55 -1.55 1.55", "Y 1.62 -0.98 -2.00", "Y -0.98 2.00 -1.62", "Y 2.00 1.62 0.98", "O 0.35 2.90 0.09", "O -0.09 0.35 -2.90", "O 2.90 -0.09 -0.35", "O -2.58 -2.71 0.02", "O -2.71 -0.02 2.58", "O -0.02 -2.58 2.71", "Y -1.10 -3.37 -1.58", "Y -3.37 1.58 1.10", "Y 1.58 -1.10 3.37", "O 0.33 -2.54 -3.12", "O -2.54 3.12 -0.33", "O 3.12 0.33 2.54", "Y -3.74 -1.12 -1.23", "Y 1.23 -3.74 1.12", "Y -1.12 1.23 3.74", "O 0.43 3.21 -2.85", "O 2.85 0.43 -3.21", "O 3.21 2.85 -0.43", "O -2.56 -2.11 -2.85", "O -2.11 2.85 2.56", "O 2.85 -2.56 2.11"], "highest_saddle": ["Ga 0.00 0.00 0.00", "O 1.13 -1.08 1.03", "O 1.13 1.08 -1.03", "O -1.57 1.38 1.67", "O -1.57 -1.38 -1.67", "Y -2.79 0.00 0.00", "Y -0.57 -2.81 -0.02", "Y -0.57 2.81 0.02", "Y -0.54 0.32 -2.80", "Y -0.54 -0.32 2.80", "Y 2.90 0.00 0.00", "O -1.95 -1.63 1.40", "O -1.95 1.64 -1.40", "O 1.01 -3.68 -1.37", "O 1.01 3.68 1.37", "O 3.45 -1.64 -1.40", "O 3.45 1.64 1.40", "O 0.59 -1.27 -3.84", "O 0.59 1.27 3.84", "Y 2.25 -2.66 2.31", "Y 2.25 2.66 -2.31", "O 0.59 -3.99 1.49", "O 0.59 4.00 -1.49", "O 1.02 1.60 -3.90", "O 1.02 -1.60 3.90", "O 3.93 -1.30 1.51", "O 3.93 1.30 -1.51"]}, "warnings_in_any_run_including_those_set_aside": {"cutoff_below_recommended": "The cutoff of 420 eV is below the recommended 500 eV.", "neb_end_point": "The last end point is at least 0.233 eV higher than another geometry on the same side of the energy maximum, so the barrier from this end point is underestimated.", "lost_moment": "An atom or the cell lost its initial magnetic moment."}, "run_times": ["a first look at one charge, with several r²SCAN relaxations side by side, in our DFT code (81 atoms): 180 s on 16 vCPUs (AMD EPYC).", "a stretch of the search, which is many r²SCAN relaxations and elastic bands, in our DFT code, 2 runs (81 to 321 atoms): 5,700 to 6,861 s each on 16 vCPUs (AMD EPYC).", "r²SCAN single point, in our DFT code, 2 runs (81 atoms): 15 to 21 s each on 16 vCPUs (AMD EPYC).", "r²SCAN single point, at the higher cutoff and on the finer mesh, in our DFT code, 3 runs (321 atoms): 136 to 186 s each on 16 vCPUs (AMD EPYC).", "relaxations in r²SCAN and then in HSE06, in our DFT code (81 atoms): 77 s on 16 vCPUs (AMD EPYC).", "elastic bands in r²SCAN and then in HSE06, with their ends' relaxations, in our DFT code, 2 runs (81 atoms): 324 to 430 s each on 16 vCPUs (AMD EPYC).", "HSE06 single point, in our DFT code (81 atoms): 66 s on 16 vCPUs (AMD EPYC).", "r²SCAN single points that test a closed shell against spin-polarised states, in our DFT code (321 atoms): 489 s on 16 vCPUs (AMD EPYC).", "r²SCAN and HSE06 single points that test a closed shell against spin-polarised states, in our DFT code, 2 runs (81 atoms): 194 to 211 s each on 16 vCPUs (AMD EPYC)."]}